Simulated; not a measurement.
{"formula": "CH3NdO7S", "space_group": "P4_1", "property": "Bader charges", "method": {"name": "r²SCAN+rVV10, with Bader's analysis of the density", "program": "our DFT code", "known_error": "In our tests on ten compounds of lanthanides with 4f in the core, our DFT code's charge on the lanthanide was 0.03 to 0.08 e higher than VASP's, and no other element's differed by more."}, "notes": ["Sites are numbered by element in the order of the structure's list, and are given only where an element's atoms differ by 0.05 e or more.", "A Bader charge is not an oxidation state: in a salt it's usually smaller, and in an alloy it also counts how the atoms share the space.", "Our own script averages the atoms' charges, and gives any maximum of the density on a bond between two like atoms of a non-metal or metalloid to those atoms.", "The remaining notes are on the crystal's structure and ground state.", "Nd is calculated as trivalent, with its 4f electrons held in the core, so their moment and levels are left out. Its PAW file is pslibrary's, regenerated with an added f projector that was set by agreement with VASP.", "The gap in r²SCAN+rVV10 is usually too narrow, but the 4f levels that are left out, above all Pr's and Tb's, can really lie inside a wide gap, and make the real one narrower still."], "values": {"mean_charges_e": {"Nd": 2.39, "H": 0.46, "C": 1.69, "S": 4.12, "O": -1.37}, "charges_of_unlike_sites_e": {"H1": 0.12, "H2": 0.63, "H3": 0.64, "O1": -1.31, "O2": -1.44, "O3": -1.45, "O4": -1.29, "O5": -1.43, "O6": -1.26, "O7": -1.43}, "mean_basin_volumes_Å3": {"Nd": 15.9, "H": 2.9, "C": 6.3, "S": 3.3, "O": 14.7}}, "structure": {"cell": {"a": 6.878, "c": 11.582}, "sites": [["Nd", "4a", 0.1104, 0.3564, 0], ["H", "4a", 0.008, 0.8398, 0.0435], ["H", "4a", 0.1701, 0.5954, 0.226], ["H", "4a", 0.3731, 0.5363, 0.1799], ["C", "4a", 0.0953, 0.8473, 0.9644], ["S", "4a", 0.2541, 0.3851, 0.6895], ["O", "4a", 0.0124, 0.8536, 0.6765], ["O", "4a", 0.1321, 0.3332, 0.7895], ["O", "4a", 0.1337, 0.4644, 0.5964], ["O", "4a", 0.1401, 0.6936, 0.9124], ["O", "4a", 0.2088, 0.6479, 0.3966], ["O", "4a", 0.2393, 0.5627, 0.1554], ["O", "4a", 0.3989, 0.5355, 0.7238]], "relaxed_in": "r²SCAN+rVV10", "starting_structure": "a measured one from the Crystallography Open Database"}, "ground_state": {"method": "r²SCAN+rVV10", "program": "our DFT code", "energy_above_hull_meV_per_atom": 34, "magnetic_order_without_4f_moments": "none"}, "run_times": {"this_property": ["Our DFT code, r²SCAN+rVV10 single point with Bader charges (52 atoms, 72 k-points): 52 s on 16 vCPUs (AMD EPYC)."]}}